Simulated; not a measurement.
{"material": "ZrW₂ on Si(001)", "family": "metallic compounds on silicon and germanium", "design": {"semiconductor": "Si", "face": "(001)", "contact": "ZrW2"}, "name": "ZrW₂ on Si(001)", "semiconductor": "Si", "semiconductor_face": "(001)", "contact": "ZrW2", "contact_structure": "relaxed from COD 1540828", "contact_space_group": "Fd-3m", "spin": "none, so any magnetic order is left out", "terminating_element": null, "segregated_element": null, "method": "Periodic cells of alternating semiconductor and contact, each with two interfaces and its own orientation of the contact, which takes the strain. The learned potential PET-MAD chose each cell's endings and arrangement. Our DFT code then relaxed all but the semiconductor's middle in r²SCAN (PAW, 480 eV). A barrier joins r²SCAN's Fermi level to the bulk's HSE06 band edges through the electrostatic potential in that middle, with spin–orbit coupling in the valence edge. It and the interface energy are means of the cell's two interfaces. The interface energy is against the bulk semiconductor and the strained contact, whose strain energy is the learned potential's, at the chemical potentials given, and against the pure element for any added atoms. A relaxation has settled once its forces are under 0.12 eV/Å and the next step promises under 0.03 eV, or once they are under 0.35 eV/Å and two steps have gained under 0.03 eV.", "check_against_measurements": {"summary": "This method failed its comparison with measurements on such contacts. Against published barriers of 12 compound contacts on Si and Ge, half of them sputtered nitrides and most with one reading, it was 0.30 eV off (root mean square). The difference between two contacts was 0.36 eV off, which is worse than the 0.26 eV of predicting none, and had the right sign in only 7 of 18 pairs that differ by 0.2 eV or more. Three of the nitrides, including the worst miss, had an amorphous layer at the interface, which the calculation lacks, but it fails without them too. SiGe and interface energies are unchecked. So these values are this method's, and aren't known to be a real contact's.", "properties": {}}, "notes": ["every interface is clean and at 0 K; the search lets the outer 3 to 4 Å of each crystal mix, which for a reactive metal can take up most or all of the contact, as that may be only 11 Å thick", "the search is short and can miss the lowest arrangement, and the barriers have no image lowering or band bending", "the k-mesh is shifted to leave out the zone's centre, so states at a band's very edge aren't sampled; a negative barrier means that the Fermi level lies in the band, and its size is rough", "VASP supplied the band edges' small steps from the k-mesh to the true extrema, and the spin–orbit shift"], "caution": "Some of these results are doubtful; see the notes after them.", "electron_barrier_eV": 0.28, "hole_barrier_eV": 0.84, "hse06_band_gap_eV": 1.12, "interface_energy_J_per_m2": -0.07, "values_are": "means over the cells", "cells_without_a_result": 0, "barrier_standard_error_eV": 0.13, "barrier_standard_error_is": "from these cells' scatter", "chemical_potentials_against_the_elements_eV": {"Si": 0.0, "Zr": -0.21, "W": -0.1}, "cells": [{"contact_face": "(111)", "contact_strains_percent": [0.8, -3.0], "area_angstrom2": 74.0, "formula": "Si92W39Zr28", "electron_barrier_eV": 0.4, "hole_barrier_eV": 0.71, "interface_energy_J_per_m2": -0.25, "rough_electron_barriers_at_the_semiconductors_upper_and_lower_faces_from_the_field_in_its_middle_eV": [0.47, 0.34], "depth_of_the_deepest_atom_whose_bonding_differs_from_the_bulks_angstrom": 4.1, "k_mesh": [6, 2, 1], "largest_force_eV_per_angstrom": 0.069, "relaxation_settled": true, "thickest_mixed_layer_angstrom": 1.8, "contact_atoms": 67, "contact_atoms_over_3.6_angstrom_from_the_semiconductors": 45, "structure_from_the_learned_potential": {"lattice_angstrom": [[3.846, 3.846, 0.0], [-11.539, 7.693, 0.0], [-0.961, 0.506, 40.751]], "species": ["W", "W", "W", "W", "W", "W", "W", "W", "W", "Zr", "Zr", "Zr", "W", "W", "W", "Zr", "Zr", "Zr", "Si", "Si", "Si", "Si", "Si", "Si", "Si", "Si", "Zr", "Si", "Zr", "Si", "Si", "Si", "Si", "Si", "Si", "Si", "Si", "Si", "Si", "Si", "Si", "Si", "Si", "Si", "Si", "Si", "Si", "Si", "Si", "Si", "Si", "Si", "Si", "Si", "Si", "Si", "Si", "Si", "Si", "Si", "Si", "Si", "Si", "Si", "Si", "Si", "Si", "Si", "Si", "Si", "Si", "Si", "Si", "Si", "Si", "Si", "Si", "Si", "Si", "Si", "Si", "Si", "Si", "Si", "Si", "Si", "Si", "Si", "Si", "Si", "Si", "Si", "Si", "Si", "Si", "Si", "Si", "Si", "Si", "Si", "Si", "Si", "Si", "Si", "Si", "Zr", "Zr", "Si", "Si", "Si", "Si", "Si", "Si", "Si", "Zr", "Zr", "Zr", "W", "W", "W", "Zr", "Zr", "Zr", "W", "W", "W", "W", "W", "W", "W", "W", "W", "Zr", "Zr", "Zr", "W", "W", "W", "Zr", "Zr", "Zr", "W", "W", "W", "W", "W", "W", "W", "W", "W", "Zr", "Zr", "Zr", "W", "W", "W", "Zr", "Zr", "Zr"], "cartesian_positions_angstrom": [[0.068, 1.809, -15.395], [-2.52, 2.471, -15.359], [-0.59, 4.402, -15.352], [-8.894, 8.849, -15.354], [-6.967, 10.777, -15.346], [-1.232, 6.967, -15.252], [-6.323, 8.216, -15.261], [-3.778, 7.585, -15.219], [-5.695, 5.67, -15.21], [1.991, 3.707, -13.832], [-8.254, 6.31, -13.667], [-3.136, 5.02, -13.592], [-1.004, 2.909, -13.222], [-7.408, 9.318, -13.062], [-6.14, 4.213, -12.928], [-10.413, 8.431, -12.685], [-0.14, 5.9, -12.582], [-5.306, 7.217, -12.372], [-1.442, 1.234, -11.475], [0.605, 3.341, -11.369], [-8.018, 7.794, -11.215], [-2.73, 6.375, -11.147], [-8.598, 10.428, -11.165], [-5.894, 9.915, -11.104], [-4.524, 4.654, -11.04], [-7.32, 5.418, -11.016], [-1.882, 3.809, -10.524], [0.103, 5.713, -9.889], [0.657, 1.055, -9.701], [-5.811, 5.639, -9.168], [-8.6, 9.812, -8.815], [-1.951, 5.916, -8.795], [-6.263, 9.644, -8.753], [-1.757, 1.901, -8.624], [-5.774, 7.59, -7.675], [-5.826, 3.96, -7.484], [2.041, 3.805, -7.406], [-1.956, 3.924, -7.442], [-9.589, 7.697, -7.449], [3.924, 3.859, -6.043], [-3.917, 7.697, -6.169], [-7.626, 7.664, -6.165], [0.022, 3.841, -6.138], [-3.894, 3.86, -6.12], [0.0, 1.923, -4.76], [-7.693, 5.77, -4.76], [-7.693, 9.616, -4.76], [0.0, 5.77, -4.76], [-3.846, 5.77, -4.76], [-5.77, 9.616, -3.4], [-1.923, 5.77, -3.4], [-5.77, 5.77, -3.4], [1.923, 1.923, -3.4], [-1.923, 1.923, -3.4], [-9.616, 7.693, -2.04], [-1.923, 7.693, -2.04], [-5.77, 7.693, -2.04], [1.923, 3.846, -2.04], [-1.923, 3.846, -2.04], [-3.846, 7.693, -0.68], [0.0, 3.846, -0.68], [-3.846, 3.846, -0.68], [-7.693, 7.693, -0.68], [3.846, 3.846, -0.68], [-7.693, 5.77, 0.68], [0.0, 5.77, 0.68], [-3.846, 5.77, 0.68], [-7.693, 9.616, 0.68], [0.0, 1.923, 0.68], [-1.923, 5.77, 2.04], [1.923, 1.923, 2.04], [-1.923, 1.923, 2.04], [-5.77, 5.77, 2.04], [-5.77, 9.616, 2.04], [-1.923, 7.693, 3.4], [1.923, 3.846, 3.4], [-1.923, 3.846, 3.4], [-5.77, 7.693, 3.4], [-9.616, 7.693, 3.4], [0.0, 3.846, 4.76], [-7.693, 7.693, 4.76], [3.846, 3.846, 4.76], [-3.846, 3.846, 4.76], [-3.846, 7.693, 4.76], [0.001, 5.76, 6.167], [-7.714, 9.639, 6.133], [-0.011, 1.925, 6.076], [-3.847, 5.753, 6.16], [-7.649, 5.764, 6.09], [-5.715, 9.732, 7.403], [1.848, 1.946, 7.473], [-1.863, 1.934, 7.486], [-5.782, 5.751, 7.533], [-1.939, 5.683, 7.567], [-5.924, 7.82, 8.701], [1.94, 3.864, 8.827], [-1.937, 7.626, 8.899], [-9.611, 7.753, 8.882], [-1.804, 3.754, 9.006], [-4.079, 7.671, 10.018], [-7.709, 8.556, 10.054], [-7.696, 10.96, 10.05], [-3.766, 3.024, 10.148], [0.317, 4.496, 10.434], [-4.288, 5.698, 11.223], [-1.012, 2.397, 11.567], [-2.13, 7.51, 11.777], [-7.213, 8.496, 12.338], [3.677, 3.714, 12.377], [1.499, 1.632, 12.465], [-1.501, 4.978, 12.515], [-4.761, 8.019, 12.53], [-3.525, 2.922, 12.561], [-6.475, 6.203, 12.58], [1.081, 4.179, 13.571], [-9.197, 6.74, 13.732], [-4.014, 5.524, 13.897], [-8.317, 9.727, 14.204], [-1.878, 3.346, 14.322], [-3.188, 8.482, 14.395], [0.18, 1.224, 14.87], [-1.066, 6.369, 14.935], [-6.195, 7.613, 15.003], [2.137, 3.134, 16.463], [-6.849, 10.201, 16.495], [-8.782, 8.27, 16.5], [-0.409, 3.78, 16.502], [-2.347, 1.848, 16.5], [-8.132, 5.718, 16.549], [-2.971, 4.419, 16.558], [-3.627, 6.989, 16.598], [-5.543, 5.067, 16.6], [-1.065, 6.349, 18.223], [0.208, 1.218, 18.174], [-6.213, 7.642, 18.235], [1.065, 4.215, 18.721], [-9.205, 6.786, 18.755], [-4.069, 5.505, 18.792], [-1.933, 3.366, 19.31], [-8.35, 9.777, 19.304], [-3.225, 8.504, 19.359], [2.547, 4.652, 20.952], [-7.71, 7.221, 21.009], [-2.585, 5.944, 21.004], [-0.017, 5.298, 20.968], [-10.27, 7.857, 20.972], [-5.152, 6.588, 21.029], [0.625, 2.731, 20.952], [-5.789, 9.144, 21.009], [-4.51, 4.02, 21.005], [-1.953, 3.383, 22.622], [-8.349, 9.779, 22.645], [-3.234, 8.515, 22.698], [0.191, 1.238, 23.178], [-6.225, 7.659, 23.266], [-1.108, 6.386, 23.219], [1.035, 4.236, 23.711], [-9.21, 6.796, 23.797], [-4.109, 5.541, 23.806]]}, "structure_relaxed_in_r2scan": {"lattice_angstrom": [[3.846, 3.846, 0.0], [-11.539, 7.693, 0.0], [-0.943, 0.486, 40.773]], "species": ["W", "W", "W", "W", "W", "W", "W", "W", "W", "Zr", "Zr", "Zr", "W", "W", "W", "Zr", "Zr", "Zr", "Si", "Si", "Si", "Si", "Si", "Si", "Si", "Si", "Zr", "Si", "Zr", "Si", "Si", "Si", "Si", "Si", "Si", "Si", "Si", "Si", "Si", "Si", "Si", "Si", "Si", "Si", "Si", "Si", "Si", "Si", "Si", "Si", "Si", "Si", "Si", "Si", "Si", "Si", "Si", "Si", "Si", "Si", "Si", "Si", "Si", "Si", "Si", "Si", "Si", "Si", "Si", "Si", "Si", "Si", "Si", "Si", "Si", "Si", "Si", "Si", "Si", "Si", "Si", "Si", "Si", "Si", "Si", "Si", "Si", "Si", "Si", "Si", "Si", "Si", "Si", "Si", "Si", "Si", "Si", "Si", "Si", "Si", "Si", "Si", "Si", "Si", "Si", "Zr", "Zr", "Si", "Si", "Si", "Si", "Si", "Si", "Si", "Zr", "Zr", "Zr", "W", "W", "W", "Zr", "Zr", "Zr", "W", "W", "W", "W", "W", "W", "W", "W", "W", "Zr", "Zr", "Zr", "W", "W", "W", "Zr", "Zr", "Zr", "W", "W", "W", "W", "W", "W", "W", "W", "W", "Zr", "Zr", "Zr", "W", "W", "W", "Zr", "Zr", "Zr"], "cartesian_positions_angstrom": [[0.074, 1.812, -15.405], [-2.511, 2.468, -15.369], [-0.581, 4.395, -15.362], [-8.883, 8.857, -15.354], [-6.965, 10.782, -15.351], [-1.227, 6.96, -15.272], [-6.318, 8.224, -15.27], [-3.769, 7.581, -15.245], [-5.69, 5.663, -15.238], [1.998, 3.723, -13.837], [-8.235, 6.312, -13.673], [-3.135, 5.02, -13.589], [-0.97, 2.897, -13.198], [-7.378, 9.314, -13.042], [-6.115, 4.188, -12.928], [-10.373, 8.449, -12.71], [-0.13, 5.87, -12.63], [-5.275, 7.216, -12.482], [-1.414, 1.227, -11.444], [0.637, 3.352, -11.326], [-7.988, 7.807, -11.149], [-2.737, 6.356, -11.112], [-8.566, 10.453, -11.148], [-5.813, 9.881, -11.092], [-4.497, 4.601, -11.021], [-7.247, 5.465, -10.998], [-1.864, 3.799, -10.499], [0.095, 5.73, -9.909], [0.654, 1.11, -9.641], [-5.777, 5.641, -9.135], [-8.543, 9.752, -8.837], [-1.946, 5.963, -8.8], [-6.212, 9.646, -8.742], [-1.765, 1.902, -8.611], [-5.753, 7.59, -7.659], [-5.819, 3.971, -7.446], [2.005, 3.767, -7.444], [-1.972, 3.936, -7.454], [-9.589, 7.712, -7.446], [3.902, 3.851, -6.06], [-3.91, 7.695, -6.149], [-7.625, 7.671, -6.163], [0.008, 3.844, -6.146], [-3.886, 3.862, -6.109], [0.0, 1.923, -4.76], [-7.693, 5.77, -4.76], [-7.693, 9.616, -4.76], [0.0, 5.77, -4.76], [-3.846, 5.77, -4.76], [-5.77, 9.616, -3.4], [-1.923, 5.77, -3.4], [-5.77, 5.77, -3.4], [1.923, 1.923, -3.4], [-1.923, 1.923, -3.4], [-9.616, 7.693, -2.04], [-1.923, 7.693, -2.04], [-5.77, 7.693, -2.04], [1.923, 3.846, -2.04], [-1.923, 3.846, -2.04], [-3.846, 7.693, -0.68], [0.0, 3.846, -0.68], [-3.846, 3.846, -0.68], [-7.693, 7.693, -0.68], [3.846, 3.846, -0.68], [-7.693, 5.77, 0.68], [0.0, 5.77, 0.68], [-3.846, 5.77, 0.68], [-7.693, 9.616, 0.68], [0.0, 1.923, 0.68], [-1.923, 5.77, 2.04], [1.923, 1.923, 2.04], [-1.923, 1.923, 2.04], [-5.77, 5.77, 2.04], [-5.77, 9.616, 2.04], [-1.923, 7.693, 3.4], [1.923, 3.846, 3.4], [-1.923, 3.846, 3.4], [-5.77, 7.693, 3.4], [-9.616, 7.693, 3.4], [0.0, 3.846, 4.76], [-7.693, 7.693, 4.76], [3.846, 3.846, 4.76], [-3.846, 3.846, 4.76], [-3.846, 7.693, 4.76], [-0.012, 5.762, 6.159], [-7.717, 9.64, 6.128], [-0.007, 1.923, 6.07], [-3.847, 5.761, 6.155], [-7.655, 5.766, 6.089], [-5.726, 9.736, 7.395], [1.855, 1.942, 7.47], [-1.876, 1.935, 7.458], [-5.781, 5.762, 7.525], [-1.945, 5.708, 7.574], [-5.94, 7.825, 8.693], [1.935, 3.871, 8.81], [-1.923, 7.657, 8.912], [-9.62, 7.752, 8.885], [-1.814, 3.746, 8.974], [-4.118, 7.751, 10.05], [-7.727, 8.565, 10.058], [-7.708, 10.976, 10.043], [-3.744, 2.984, 10.123], [0.273, 4.478, 10.385], [-4.427, 5.742, 11.207], [-0.979, 2.383, 11.572], [-2.134, 7.489, 11.722], [-7.206, 8.481, 12.334], [3.7, 3.722, 12.38], [1.537, 1.649, 12.427], [-1.519, 4.971, 12.507], [-4.775, 7.999, 12.5], [-3.533, 2.906, 12.544], [-6.486, 6.212, 12.572], [1.1, 4.199, 13.625], [-9.186, 6.738, 13.819], [-4.036, 5.528, 13.915], [-8.313, 9.738, 14.239], [-1.898, 3.352, 14.33], [-3.194, 8.479, 14.388], [0.198, 1.217, 14.868], [-1.056, 6.357, 14.952], [-6.188, 7.62, 15.02], [2.143, 3.129, 16.488], [-6.844, 10.197, 16.53], [-8.773, 8.27, 16.533], [-0.405, 3.77, 16.525], [-2.339, 1.842, 16.518], [-8.121, 5.71, 16.577], [-2.968, 4.414, 16.572], [-3.618, 6.985, 16.612], [-5.538, 5.064, 16.613], [-1.052, 6.337, 18.233], [0.216, 1.21, 18.184], [-6.197, 7.635, 18.252], [1.079, 4.202, 18.748], [-9.19, 6.776, 18.784], [-4.053, 5.49, 18.813], [-1.915, 3.35, 19.314], [-8.335, 9.766, 19.308], [-3.207, 8.488, 19.366], [2.564, 4.638, 20.97], [-7.696, 7.208, 21.023], [-2.573, 5.929, 21.015], [-0.005, 5.284, 20.982], [-10.258, 7.846, 20.986], [-5.137, 6.569, 21.038], [0.642, 2.716, 20.969], [-5.775, 9.133, 21.022], [-4.496, 4.004, 21.014], [-1.941, 3.368, 22.638], [-8.335, 9.769, 22.668], [-3.224, 8.498, 22.723], [0.211, 1.225, 23.183], [-6.208, 7.641, 23.263], [-1.091, 6.366, 23.214], [1.055, 4.222, 23.726], [-9.19, 6.782, 23.814], [-4.09, 5.519, 23.827]]}}, {"contact_face": "(100)", "contact_strains_percent": [0.8, 0.8], "area_angstrom2": 59.2, "formula": "Si69W24Zr16", "electron_barrier_eV": 0.15, "hole_barrier_eV": 0.97, "interface_energy_J_per_m2": 0.11, "rough_electron_barriers_at_the_semiconductors_upper_and_lower_faces_from_the_field_in_its_middle_eV": [0.09, 0.21], "depth_of_the_deepest_atom_whose_bonding_differs_from_the_bulks_angstrom": 4.1, "k_mesh": [4, 4, 1], "largest_force_eV_per_angstrom": 0.093, "relaxation_settled": true, "thickest_mixed_layer_angstrom": 3.8, "contact_atoms": 40, "contact_atoms_over_3.6_angstrom_from_the_semiconductors": 19, "structure_from_the_learned_potential": {"lattice_angstrom": [[7.693, 0.0, 0.0], [0.0, 7.693, 0.0], [3.747, -1.447, 34.71]], "species": ["W", "W", "W", "W", "Zr", "Zr", "Si", "W", "W", "W", "Zr", "Zr", "Si", "Si", "Si", "Si", "Si", "Si", "Si", "Zr", "Si", "Si", "Si", "Si", "Si", "Si", "Si", "Si", "Si", "Si", "Si", "Si", "Si", "Si", "Si", "Si", "Si", "Si", "Si", "Si", "Si", "Si", "Si", "Si", "Si", "Si", "Si", "Si", "Si", "Si", "Si", "Si", "Si", "Si", "Si", "Si", "Si", "Si", "Si", "Si", "Si", "Si", "Si", "Si", "Si", "Si", "Si", "Si", "Si", "Si", "Si", "W", "Si", "Si", "Si", "Zr", "Si", "Si", "Si", "Si", "Si", "Si", "Si", "Zr", "Zr", "W", "W", "W", "W", "Zr", "Zr", "W", "W", "W", "W", "Zr", "Zr", "W", "W", "W", "W", "Zr", "Zr", "W", "W", "W", "W", "Zr", "Zr"], "cartesian_positions_angstrom": [[6.718, 0.627, -14.404], [2.862, 4.487, -14.397], [4.806, 6.404, -14.398], [0.943, 2.566, -14.373], [7.634, 5.389, -13.517], [3.822, 1.611, -13.502], [6.56, 2.578, -12.824], [2.846, 6.521, -12.584], [4.837, 4.476, -12.437], [0.844, 0.72, -12.386], [5.733, 7.457, -11.593], [2.018, 3.617, -11.558], [0.881, 6.202, -11.065], [2.964, 0.773, -10.956], [4.648, 2.485, -10.959], [6.875, 4.477, -10.943], [0.062, 2.149, -10.376], [3.771, 5.705, -10.365], [5.762, 5.713, -9.072], [7.698, 7.619, -9.044], [2.027, 1.914, -8.992], [5.76, 1.991, -8.943], [1.955, 5.652, -8.872], [5.759, 3.884, -7.53], [5.659, 0.01, -7.506], [2.008, 7.674, -7.467], [1.95, 3.772, -7.476], [3.865, 3.85, -6.133], [3.85, 0.0, -6.079], [-0.004, 3.84, -6.151], [-0.024, 0.004, -6.12], [3.846, 5.77, -4.76], [3.846, 1.923, -4.76], [0.0, 5.77, -4.76], [0.0, 1.923, -4.76], [5.77, 1.923, -3.4], [5.77, 5.77, -3.4], [1.923, 1.923, -3.4], [1.923, 5.77, -3.4], [5.77, 3.846, -2.04], [5.77, 7.693, -2.04], [1.923, 3.846, -2.04], [1.923, 7.693, -2.04], [0.0, 0.0, -0.68], [0.0, 3.846, -0.68], [3.846, 0.0, -0.68], [3.846, 3.846, -0.68], [0.0, 1.923, 0.68], [0.0, 5.77, 0.68], [3.846, 1.923, 0.68], [3.846, 5.77, 0.68], [1.923, 5.77, 2.04], [1.923, 1.923, 2.04], [5.77, 5.77, 2.04], [5.77, 1.923, 2.04], [1.923, 7.693, 3.4], [1.923, 3.846, 3.4], [5.77, 7.693, 3.4], [5.77, 3.846, 3.4], [3.846, 3.846, 4.76], [3.846, 0.0, 4.76], [0.0, 3.846, 4.76], [0.0, 0.0, 4.76], [3.815, 5.778, 6.09], [3.897, 1.912, 6.08], [7.654, 5.761, 6.136], [7.73, 1.933, 6.142], [5.63, 5.696, 7.499], [2.054, 1.961, 7.456], [5.72, 1.807, 7.504], [1.976, 5.828, 7.486], [0.044, 2.047, 8.959], [5.574, 3.692, 8.962], [2.051, 3.829, 8.933], [5.726, -0.05, 9.038], [7.664, 5.683, 9.106], [1.85, 0.152, 9.049], [3.771, 0.104, 10.434], [7.394, 3.66, 10.767], [2.839, 4.743, 11.078], [4.642, 3.149, 11.146], [6.79, 1.134, 11.172], [0.734, 7.026, 11.267], [5.666, 5.901, 11.722], [1.828, 2.009, 11.731], [0.856, 4.928, 12.655], [4.667, 1.095, 12.641], [2.811, 6.8, 12.664], [6.5, 2.978, 12.909], [3.708, 3.979, 13.692], [7.566, 0.15, 13.726], [4.691, 6.858, 14.602], [2.754, 1.087, 14.602], [0.865, 3.025, 14.628], [6.619, 4.972, 14.637], [5.632, 2.051, 15.585], [1.806, 5.909, 15.534], [6.607, 6.868, 16.506], [2.765, 3.026, 16.501], [4.682, 4.946, 16.515], [0.843, 1.097, 16.51], [7.569, 3.986, 17.469], [3.72, 0.134, 17.464], [0.845, 6.87, 18.413], [4.688, 3.023, 18.42], [2.757, 4.938, 18.409], [6.622, 1.105, 18.42], [1.793, 2.064, 19.348], [5.635, 5.924, 19.383]]}, "structure_relaxed_in_r2scan": {"lattice_angstrom": [[7.693, 0.0, 0.0], [0.0, 7.693, 0.0], [3.733, -1.442, 34.67]], "species": ["W", "W", "W", "W", "Zr", "Zr", "Si", "W", "W", "W", "Zr", "Zr", "Si", "Si", "Si", "Si", "Si", "Si", "Si", "Zr", "Si", "Si", "Si", "Si", "Si", "Si", "Si", "Si", "Si", "Si", "Si", "Si", "Si", "Si", "Si", "Si", "Si", "Si", "Si", "Si", "Si", "Si", "Si", "Si", "Si", "Si", "Si", "Si", "Si", "Si", "Si", "Si", "Si", "Si", "Si", "Si", "Si", "Si", "Si", "Si", "Si", "Si", "Si", "Si", "Si", "Si", "Si", "Si", "Si", "Si", "Si", "W", "Si", "Si", "Si", "Zr", "Si", "Si", "Si", "Si", "Si", "Si", "Si", "Zr", "Zr", "W", "W", "W", "W", "Zr", "Zr", "W", "W", "W", "W", "Zr", "Zr", "W", "W", "W", "W", "Zr", "Zr", "W", "W", "W", "W", "Zr", "Zr"], "cartesian_positions_angstrom": [[6.702, 0.628, -14.442], [2.875, 4.501, -14.408], [4.795, 6.403, -14.416], [0.942, 2.581, -14.399], [7.619, 5.417, -13.535], [3.81, 1.634, -13.499], [6.542, 2.584, -12.847], [2.85, 6.478, -12.632], [4.838, 4.473, -12.432], [0.816, 0.748, -12.418], [5.779, 7.407, -11.659], [2.003, 3.634, -11.588], [0.872, 6.24, -11.108], [2.916, 0.748, -10.979], [4.57, 2.475, -10.944], [6.879, 4.493, -10.976], [0.028, 2.175, -10.401], [3.756, 5.756, -10.362], [5.768, 5.758, -9.089], [7.728, 7.647, -9.069], [1.986, 1.971, -9.05], [5.761, 2.015, -8.954], [1.948, 5.615, -8.893], [5.773, 3.913, -7.553], [5.676, 0.06, -7.485], [1.978, 7.629, -7.457], [1.991, 3.761, -7.471], [3.893, 3.852, -6.123], [3.842, 0.0, -6.093], [0.015, 3.839, -6.16], [-0.025, 0.003, -6.109], [3.846, 5.77, -4.76], [3.846, 1.923, -4.76], [0.0, 5.77, -4.76], [0.0, 1.923, -4.76], [5.77, 1.923, -3.4], [5.77, 5.77, -3.4], [1.923, 1.923, -3.4], [1.923, 5.77, -3.4], [5.77, 3.846, -2.04], [5.77, 7.693, -2.04], [1.923, 3.846, -2.04], [1.923, 7.693, -2.04], [0.0, 0.0, -0.68], [0.0, 3.846, -0.68], [3.846, 0.0, -0.68], [3.846, 3.846, -0.68], [0.0, 1.923, 0.68], [0.0, 5.77, 0.68], [3.846, 1.923, 0.68], [3.846, 5.77, 0.68], [1.923, 5.77, 2.04], [1.923, 1.923, 2.04], [5.77, 5.77, 2.04], [5.77, 1.923, 2.04], [1.923, 7.693, 3.4], [1.923, 3.846, 3.4], [5.77, 7.693, 3.4], [5.77, 3.846, 3.4], [3.846, 3.846, 4.76], [3.846, 0.0, 4.76], [0.0, 3.846, 4.76], [0.0, 0.0, 4.76], [3.807, 5.768, 6.097], [3.888, 1.922, 6.069], [7.669, 5.766, 6.122], [7.729, 1.92, 6.168], [5.655, 5.734, 7.454], [2.062, 1.953, 7.452], [5.71, 1.884, 7.494], [1.966, 5.742, 7.493], [0.016, 1.814, 9.017], [5.644, 3.751, 8.962], [1.908, 3.765, 8.98], [5.7, -0.002, 8.985], [7.653, 5.844, 9.113], [1.958, 0.12, 8.951], [3.798, 0.158, 10.408], [7.43, 3.676, 10.645], [2.83, 4.697, 11.064], [4.676, 3.175, 11.115], [6.731, 1.127, 11.19], [0.706, 7.102, 11.248], [5.653, 5.9, 11.669], [1.786, 2.025, 11.698], [0.827, 4.95, 12.588], [4.645, 1.108, 12.646], [2.784, 6.834, 12.619], [6.529, 3.028, 12.852], [3.698, 3.988, 13.665], [7.539, 0.159, 13.73], [4.657, 6.876, 14.576], [2.756, 1.09, 14.575], [0.844, 3.051, 14.604], [6.605, 4.978, 14.602], [5.617, 2.075, 15.531], [1.792, 5.914, 15.477], [6.599, 6.885, 16.469], [2.748, 3.036, 16.462], [4.666, 4.955, 16.462], [0.828, 1.113, 16.474], [7.556, 4.003, 17.419], [3.706, 0.149, 17.42], [0.826, 6.892, 18.354], [4.666, 3.034, 18.366], [2.74, 4.954, 18.348], [6.596, 1.124, 18.374], [1.775, 2.077, 19.288], [5.623, 5.935, 19.325]]}}], "notes_on_the_results": {"notes": ["the chemical potentials given are in the middle of the range that the two crystals allow; the search could add or remove atoms at those, as if from a reservoir, and the interface energy includes what that gained; had the two crystals been their only source, with pure elements left over, the same cells would give about 0.1 J/m², or less if those elements reacted in turn", "at electron barriers under 0.11 eV the Fermi level is inside r²SCAN's own conduction band, whose electrons may hold the barrier up", "in all of its cells the two crystals have mixed, so the interface isn't abrupt: the barrier there is that of the mixed layer found, and not of the contact's own crystal and face, and the interface energy includes the heat of that reaction, as far as this thin cell and short search let it go"]}, "run_times": ["structure search with the learned potential PET-MAD, 2 runs (109 to 159 atoms): 576 to 742 s each on 16 vCPUs (AMD EPYC).", "r²SCAN relaxation in our DFT code, 2 runs (109 to 159 atoms): 114 to 428 s each on 16 vCPUs (AMD EPYC).", "r²SCAN single point in our DFT code (159 atoms): 729 s on 16 vCPUs (AMD EPYC).", "r²SCAN single point in our DFT code (109 atoms): 99 s on 16 vCPUs (Intel Xeon)."]}